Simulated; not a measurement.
{"formula": "LaPd8Bi2", "space_group": "Immm", "property": "optical response and colour of a metal", "method": {"name": "r²SCAN", "program": "dft", "known_error": "In our tests on 21 metals, its reflectance near 633 nm missed the measured one by 4 percentage points in the median, but by 19 to 28 in copper, TiN and AuAl₂, and in an earlier test by 38 in VN."}, "notes": ["The spectrum is that of independent particles, without local fields or spin–orbit coupling. The free electrons' damping isn't calculated, but taken as 0.1 eV. The transitions between bands are smeared by 0.1 eV, and their lifetimes, which would smooth peaks and dips, are left out.", "A reflectance is a flat surface's at normal incidence, and the colour is that of its mirror reflection in daylight. They and ε are means over polarisations. The film is free-standing and has that mean ε, and the sunlight is AM1.5G. The sphere is far smaller than the wavelength, and a value for a range is a mean over photon energy.", "r²SCAN misplaces the f levels of La, so the transitions from or to them are unreliable.", "The lowest plasmon is taken as the first energy at which ε₁ rises through zero with an ε₂ under 2, or under 5 if that zero is sharp. The strongest peak of energy loss can lie far higher. Over 8 eV ε₁ often grazes zero, so the plasmon can be many eV wide, and another zero could have counted. Its energy hasn't been tested against measurement."], "values": {"unscreened_plasma_energy_of_free_electrons_eV": 3.25, "least_unscreened_plasma_energy_over_polarisations_eV": 2.3, "polarisation_of_plasmon_and_onset": "along c", "lowest_plasmon_eV": 10.7, "interband_onset_eV": null, "reflectance_percent": {"450 nm": 49, "550 nm": 54, "633 nm": 62, "650 nm": 63}, "permittivity_at_633_nm": {"ε1": -7.4, "ε2": 19}, "interband_ε2": {"0.5 eV": 71, "0.75 eV": 61, "1 eV": 45, "1.25 eV": 37, "1.5 eV": 31, "2 eV": 18, "3 eV": 13, "5 eV": 7.2}, "plasmonic_quality_−ε1/ε2_at_633_nm": 0.39, "colour_CIELAB": {"L*": 79, "a*": 4, "b*": 6, "C*": 7}, "sunlight_absorbed_by_an_opaque_piece_percent": 39, "daylight_through_a_10_nm_film_percent": 28, "width_of_hyperbolic_range_eV": 0.0, "absorption_of_a_small_sphere_in_water_um2_per_um3": {"400 to 700 nm": 17, "700 to 1350 nm": 4.1}, "mean_interband_ε2_from_800_to_2500_nm": 48}, "structure": {"cell": {"a": 5.076, "b": 5.691, "c": 14.385}, "sites": [["La", "2a", 0, 0, 0], ["Pd", "4f", 0.2524, 0.5, 0], ["Pd", "4i", 0, 0, 0.1909], ["Pd", "8l", 0, 0.2604, 0.3613], ["Bi", "4j", 0.5, 0, 0.319]], "relaxed_in": "r²SCAN", "starting_structure": "a calculated one from the Alexandria database"}, "ground_state": {"method": "r²SCAN", "program": "dft", "energy_above_hull_meV_per_atom": 104, "magnetic_order": "none"}, "notes_on_the_results": {"notes": ["The free electrons' plasma energy is 3.25 eV (3.5 along a, 2.3 along b and 3.8 along c). The plasmon is given for light polarised along c, where the crystal conducts best. That polarisation's ε₁ first rises through zero at 2.87 eV, but with an ε₂ of 13 that is too damped to count as a plasmon. The lowest zero that is sharp, or has little loss, is the plasmon at 10.70 eV.", "For light polarised along c, the ε₂ of the transitions between bands is already over 1 at 0.3 eV, the lowest energy that is looked at, so no onset is given. A clear window, in which it stays under 1 just above the plasmon, is looked for only where the plasmon lies under 5 eV.", "At 633 nm, depending on the polarisation, it reflects 59% along a, 63% along b and 63% along c, a contrast of 4 points.", "The absorption of a small sphere of it in water has no strong, clear peak between 0.5 and 5 eV, but rises to 73 μm² per μm³ by 5 eV. The sphere's plasmon needs ε₁ near −3.5 and a small ε₂.", "From 0.32 eV to 1.73 eV, ε₁ is negative for one polarisation and positive for another, and that is the widest of several such stretches. But to count as hyperbolic it has to be larger in size than ε₂ in both, and no such range is 0.05 eV wide. Within that stretch it comes nearest at 0.92 eV, where ε is −5.7 + 47i along a, 15 + 40i along b and −27 + 63i along c."]}, "run_times": {"this_property": ["r²SCAN single point with independent-particle optics (11 atoms, 320 k-points, 160-point k-mesh for the optics, 207 bands, k·p interpolation between the k-points): 6.9 min on 4 vCPUs (Intel Xeon)."]}}